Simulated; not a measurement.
{"formula": "ZnP4", "space_group": "P4_12_12", "property": "quasiparticle band gap", "method": {"name": "G₀W₀ from r²SCAN, without phonons or spin–orbit coupling, but for the values that name the coupling", "program": "dft", "known_error": "In our tests on 44 semiconductors without heavy atoms, none an oxide, G₀W₀ from r²SCAN missed the measured band gap by 0.15 eV on average, and was more often too wide."}, "notes": ["For the gap with spin–orbit coupling, each band edge is moved as the coupling moves it in r²SCAN.", "The DFT code gives the quasiparticle levels, and our own scripts extrapolate them in plane waves and k-points and interpolate them onto a denser mesh of k-points.", "Coordinates of k are in the reciprocal axes of the conventional cell."], "caution": "Some of these results are doubtful; see the notes after them.", "structure": {"cell": {"a": 5.021, "c": 14.531}, "sites": [["Zn", "4a", 0.1969, 0.1969, 0], ["P", "8b", 0.0122, 0.8988, 0.1251], ["P", "8b", 0.0748, 0.6813, 0.799]], "relaxed_in": "r²SCAN", "starting_structure": "a calculated one from the Materials Project"}, "values": {"band_gap_eV": 1.52, "gap_type": "indirect, but nearly direct", "valence_top_at": "Γ", "conduction_bottom_at": "near k = (0.08, 0.08, 0)", "least_direct_gap_eV": 1.55, "least_direct_gap_at": "near k = (0, 0, 0.17)", "numerical_error_eV": 0.06, "quasiparticle_weight_at_valence_top": 0.76, "quasiparticle_weight_at_conduction_bottom": 0.78, "gap_between_the_same_states_in_r²SCAN_eV": 1.17, "gap_between_the_same_states_with_bare_exchange_eV": 6.0, "band_gap_with_spin_orbit_eV": 1.52, "least_direct_gap_with_spin_orbit_eV": 1.55}, "ground_state": {"method": "r²SCAN", "program": "dft", "energy_above_hull_meV_per_atom": 49, "band_gap_eV": 1.14, "magnetic_order": "none"}, "notes_on_the_results": {"notes": ["At their nearest, the two edges' k-points lie 0.15 Å⁻¹ apart.", "Other k-points, in another valley or along a flat band, lie so near an edge in energy that whether the gap is direct is too close to tell. Taken at face value, the valence band is 0.03 eV lower at a point near k = (0.21, 0.04, 0) than at Γ.", "In r²SCAN the valence-band top is at a point near k = (0.42, 0.42, 0), where G₀W₀'s band is too near its own top to tell which is higher.", "On 36 k-points, with the screening and the empty bands cut off at 100 eV, G₀W₀'s gap is an unconverged 1.49 eV. Extrapolating the mesh, from 18 and 36 points, changes that by +0.02 eV. Extrapolating the basis, by runs with harder PAW files and cutoffs of up to 260 eV on a coarser mesh, and by a remainder that is fitted to higher cutoffs in small cells, changes it by +0.02 eV. An edge lies between the mesh's points, where the correction is interpolated. The numerical error is about ±0.06 eV, mostly from the basis.", "Spin–orbit coupling changes r²SCAN's gap by under 0.02 eV."]}, "run_times": {"this_property": ["G₀W₀@r²SCAN quasiparticle energies with their ground state, 3 runs (20 atoms): from 26 s (4 k-points, 896 bands, 100 eV screening cutoff) to 4.5 min (18 k-points, 896 bands, 100 eV screening cutoff) on 4 vCPUs (Intel Xeon), summing to 6.0 min.", "G₀W₀@r²SCAN quasiparticle energies with their ground state, 2 runs (20 atoms): 56 s (4 k-points, 1,843 bands, 165 eV screening cutoff) and 4.3 min (36 k-points, 896 bands, 100 eV screening cutoff) on 16 vCPUs.", "G₀W₀@r²SCAN quasiparticle energies with their ground state (20 atoms, 4 k-points, 3,567 bands, 260 eV screening cutoff): 1.8 min on 60 vCPUs (Intel Xeon).", "r²SCAN single point with band energies, 2 runs (20 atoms, 32 k-points): 12 s (bands at 3 k-points) and 24 s (bands at 9 k-points) on 4 vCPUs (Intel Xeon).", "r²SCAN+SOC single point with band energies (20 atoms, 32 k-points, with a search for the band edges over many further k-points): 16 s on 16 vCPUs (Intel Xeon).", "Together these used 3.7 vCPU-hours."]}}